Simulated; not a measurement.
{"formula": "Ga3ZrCl7", "space_group": "Cm", "property": "electric field gradients and quadrupole couplings", "method": {"name": "r²SCAN+rVV10", "program": "dft", "known_error": "In our tests on 74 crystals, 83 quadrupole couplings of various elements lay typically 10% from the measured ones, and within 25% four times in five, though small ones can be far off."}, "notes": ["The gradients are for atoms at rest. Vzz is the tensor's principal value of largest size. A coupling is the size of eQVzz/h, for the isotope's tabulated quadrupole moment Q (Stone, IAEA, INDC(NDS)-0833, 2021). A site's number counts its element's sites in the structure's order.", "The remaining notes are on the crystal's structure and ground state.", "The gap of a halide in r²SCAN+rVV10 is typically 25 to 35% too narrow, by our tests."], "caution": "Some of these results are doubtful; see the notes after them.", "values": {"sites": {"Ga1": {"Vzz_1e21_V_per_m2": -11.3, "asymmetry": 0.4, "isotope": "69Ga", "quadrupole_coupling_size_MHz": 46.8, "highest_NQR_line_MHz": 24.0}, "Ga2": {"Vzz_1e21_V_per_m2": 2.28, "asymmetry": 0.9, "isotope": "69Ga", "quadrupole_coupling_size_MHz": 9.44, "highest_NQR_line_MHz": 5.32}, "Zr": {"Vzz_1e21_V_per_m2": -0.75, "asymmetry": 0.78, "isotope": "91Zr", "quadrupole_coupling_size_MHz": 3.19, "highest_NQR_line_MHz": 0.874}, "Cl1": {"Vzz_1e21_V_per_m2": -8.97, "asymmetry": 0.8, "Vzz_axis": "at 85° to its shortest bond (to Ga)", "isotope": "35Cl", "quadrupole_coupling_size_MHz": 17.7, "highest_NQR_line_MHz": 9.77}, "Cl2": {"Vzz_1e21_V_per_m2": 3.99, "asymmetry": 0.44, "Vzz_axis": "towards a neighbouring Zr", "isotope": "35Cl", "quadrupole_coupling_size_MHz": 7.89, "highest_NQR_line_MHz": 4.07}, "Cl3": {"Vzz_1e21_V_per_m2": 3.13, "asymmetry": 0.9, "Vzz_axis": "at 26° to its shortest bond (to Zr)", "isotope": "35Cl", "quadrupole_coupling_size_MHz": 6.18, "highest_NQR_line_MHz": 3.48}, "Cl4": {"Vzz_1e21_V_per_m2": 5.15, "asymmetry": 0.58, "Vzz_axis": "towards a neighbouring Zr", "isotope": "35Cl", "quadrupole_coupling_size_MHz": 10.2, "highest_NQR_line_MHz": 5.37}, "Cl5": {"Vzz_1e21_V_per_m2": -4.8, "asymmetry": 0.8, "Vzz_axis": "at 87° to its shortest bond (to Zr)", "isotope": "35Cl", "quadrupole_coupling_size_MHz": 9.48, "highest_NQR_line_MHz": 5.22}}}, "structure": {"cell": {"a": 9.744, "b": 9.771, "c": 6.755, "beta": 113.14}, "sites": [["Ga", "2a", 0, 0, 0], ["Ga", "4b", 0.0464, 0.2392, 0.4584], ["Zr", "2a", 0.5544, 0, 0.953], ["Cl", "2a", 0.0563, 0, 0.6829], ["Cl", "2a", 0.4114, 0, 0.1775], ["Cl", "2a", 0.6989, 0, 0.7112], ["Cl", "4b", 0.2232, 0.3189, 0.1636], ["Cl", "4b", 0.3929, 0.1806, 0.7147]], "relaxed_in": "r²SCAN+rVV10", "starting_structure": "a calculated one from the Alexandria database"}, "ground_state": {"method": "r²SCAN+rVV10", "program": "dft", "energy_above_hull_meV_per_atom": 86, "magnetic_order": "none"}, "notes_on_the_results": {"notes": ["By Löwdin's projections, Cl1's p orbital along the axis of Vzz holds 1.92 electrons, and the two across it 1.72 each on average; Cl4's p orbital along the axis of Vzz holds 1.72 electrons, and the two across it 1.83 each on average; Cl5's p orbital along the axis of Vzz holds 1.86 electrons, and the two across it 1.76 each on average. These counts move charge from anions to cations, so they compare only between sites with like neighbours, and to about 0.03 electron. In our tests an imbalance of under 0.2 electron followed the gradient poorly.", "Where the asymmetry is near 1, Vzz's sign and axis say little.", "The remaining notes are on the crystal's structure and ground state.", "The crystal's relaxation moved far from the starting structure.", "The crystal's strongest bonds, judged by their lengths, formed chains before its relaxation, and now form a three-dimensional network."]}, "run_times": {"this_property": ["r²SCAN+rVV10 single point with electric field gradients (11 atoms, 147 k-points): 15 s on 16 vCPUs (Intel Xeon).", "r²SCAN+rVV10 single point (11 atoms, 147 k-points): 19 s on 16 vCPUs (Intel Xeon).", "Together these used 9.1 vCPU-minutes."]}}